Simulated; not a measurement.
{"formula": "YAg2GeSe4", "space_group": "Cm", "property": "Bader charges", "method": {"name": "r²SCAN, with Bader's analysis of the density", "program": "our DFT code", "known_error": "In our tests on over 100 crystals, our DFT code's and VASP's mean charges of an element differed by 0.01 e in the median, and by about 0.3 e at most, in perchlorates, where our DFT code's match a calculation with all the electrons."}, "notes": ["Sites are numbered by element in the order of the structure's list, and are given only where an element's atoms differ by 0.05 e or more.", "A Bader charge is not an oxidation state: in a salt it's usually smaller, and in an alloy it also counts how the atoms share the space.", "Our own script averages the atoms' charges, and gives any maximum of the density on a bond between two like atoms of a non-metal or metalloid to those atoms.", "Electrons between the atoms, as in an electride, count as an atom's unless the density has a maximum there."], "values": {"mean_charges_e": {"Ag": 0.41, "Y": 1.97, "Ge": 0.76, "Se": -0.89}, "charges_of_unlike_sites_e": {"Se1": -0.79, "Se2": -0.97, "Se3": -0.81, "Se4": -0.99}, "mean_basin_volumes_Å3": {"Ag": 19.7, "Y": 14.9, "Ge": 17.6, "Se": 28.0}}, "structure": {"cell": {"a": 13.053, "b": 5.534, "c": 5.646, "beta": 115.61}, "sites": [["Ag", "2a", 0, 0, 0], ["Ag", "2a", 0.2478, 0, 0.7689], ["Y", "2a", 0.4978, 0, 0.5389], ["Ge", "2a", 0.7475, 0, 0.2358], ["Se", "2a", 0.2522, 0, 0.2798], ["Se", "2a", 0.5106, 0, 0.0437], ["Se", "2a", 0.743, 0, 0.787], ["Se", "2a", 0.9854, 0, 0.4933]], "relaxed_in": "r²SCAN", "starting_structure": "a calculated one from the Alexandria database"}, "ground_state": {"method": "r²SCAN", "program": "our DFT code", "energy_above_hull_meV_per_atom": 83, "magnetic_order": "none"}, "run_times": {"this_property": ["Our DFT code, r²SCAN single point with Bader charges (8 atoms, 560 k-points): 30 s on 16 vCPUs (Intel Xeon)."]}}